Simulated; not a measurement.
{"formula": "CaGeF6", "space_group": "P312", "property": "spin–orbit splittings at the band edges", "method": {"name": "r²SCAN with spin–orbit coupling", "program": "dft", "known_error": "In our tests on 11 semiconductors with no atom heavier than tellurium, r²SCAN's split-off energies were typically 5% under the measured ones (in Carrier and Wei, arXiv:cond-mat/0403409), while its gaps are usually too narrow, and its spin splittings have had only one test against measurement (Sakano et al., arXiv:1205.3005)."}, "notes": ["The bands, and so the gap, were made self-consistent with spin–orbit coupling, with no atom moved.", "Coordinates of k are in the reciprocal axes of the conventional cell.", "The remaining notes are on the crystal's structure and ground state.", "The gap of a halide in r²SCAN is typically 25 to 35% too narrow, by our tests."], "caution": "The crystal's structure or ground state is in some doubt; see the notes after the results.", "values": {"r²SCAN_gap_without_the_coupling_eV": 7.41, "r²SCAN_gap_with_the_coupling_eV": 7.41, "valence_top_at": "near k = (0.48, −0.02, 0.02)", "conduction_bottom_at": "Γ", "valence_spin_splitting_meV": 2, "valence_spin_splitting_coefficient_α_eV_Å": "under 0.05", "conduction_spin_splitting_meV": 0, "conduction_spin_splitting_coefficient_α_eV_Å": "under 0.05"}, "structure": {"cell": {"a": 5.081, "c": 4.849}, "sites": [["Ca", "1a", 0, 0, 0], ["Ge", "1d", "1/3", "2/3", 0.5], ["F", "6l", 0.0474, 0.3768, 0.2833]], "relaxed_in": "r²SCAN", "starting_structure": "a calculated one from the Alexandria database"}, "ground_state": {"method": "r²SCAN", "program": "dft", "energy_above_hull_meV_per_atom": 7, "magnetic_order": "none"}, "notes_on_the_results": {"notes": ["Without the coupling, neither edge is a threefold level that lies clear of the other bands, so no split-off energy is given.", "Spins at the valence edge: the band's two branches lie 1.9 meV apart. The edge lies 0.058 Å⁻¹ from M, where time reversal makes them meet, and under 1 meV higher than the band there. Near M they have no splitting that is linear in k, or one with a coefficient under 0.05 eV Å. The fit gives about 0.019, which is too small to be resolved here.", "Spins at the conduction edge: the band's two branches lie within 1 meV of each other. Near Γ they have no splitting that is linear in k, or one with a coefficient under 0.05 eV Å.", "The remaining notes are on the crystal's structure and ground state.", "The crystal lies 7 meV per atom above another structure of this formula, one built by analogy with a form of CaSnF₆, in space group R-3."]}, "run_times": {"this_property": ["r²SCAN+SOC single point with band energies (8 atoms, 96 k-points, with a search for the band edges over many further k-points): 8 s on 16 vCPUs (AMD EPYC)."]}}